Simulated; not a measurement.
{"formula": "Ca2RhSi3", "space_group": "Fmmm", "property": "electric field gradients and quadrupole couplings", "method": {"name": "r²SCAN", "program": "dft", "known_error": "In our tests on 74 crystals, 83 quadrupole couplings of various elements lay typically 10% from the measured ones, and within 25% four times in five, though small ones can be far off."}, "notes": ["The gradients are for atoms at rest. Vzz is the tensor's principal value of largest size. A coupling is the size of eQVzz/h, for the isotope's tabulated quadrupole moment Q (Stone, IAEA, INDC(NDS)-0833, 2021). A site's number counts its element's sites in the structure's order."], "caution": "Some of these results are doubtful; see the notes after them.", "values": {"sites": {"Ca1": {"Vzz_1e21_V_per_m2": 1.65, "asymmetry": 0.58, "Vzz_axis": "along c", "isotope": "43Ca", "quadrupole_coupling_size_MHz": 1.63, "highest_NQR_line_MHz": 0.337}, "Ca2": {"Vzz_1e21_V_per_m2": 1.4, "asymmetry": 0.22, "Vzz_axis": "along a", "isotope": "43Ca", "quadrupole_coupling_size_MHz": 1.38, "highest_NQR_line_MHz": 0.294}, "Rh": {"Vzz_1e21_V_per_m2": 11.9, "asymmetry": 0.01}, "Si1": {"Vzz_1e21_V_per_m2": -3.16, "asymmetry": 0.47}, "Si2": {"Vzz_1e21_V_per_m2": -2.75, "asymmetry": 0.17}}}, "structure": {"cell": {"a": 8.121, "b": 8.704, "c": 14.066}, "sites": [["Ca", "8f", 0.25, 0.25, 0.25], ["Ca", "8h", 0, 0.2446, 0], ["Rh", "8i", 0, 0, 0.1666], ["Si", "8i", 0, 0, 0.3308], ["Si", "16n", 0.2469, 0, 0.0845]], "relaxed_in": "r²SCAN", "starting_structure": "a calculated one from the Alexandria database"}, "ground_state": {"method": "r²SCAN", "program": "dft", "energy_above_hull_meV_per_atom": 77, "magnetic_order": "none"}, "notes_on_the_results": {"notes": ["At Rh, Si1 and Si2, a coarser mesh of k-points may change the gradient by up to a quarter, or by 0.04 × 10²¹ V/m² where it is small."]}, "run_times": {"this_property": ["r²SCAN single point with electric field gradients, 2 runs (12 atoms): 9 s (360 k-points) and 14 s (864 k-points) on 16 vCPUs (AMD EPYC)."]}}